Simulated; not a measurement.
{"formula": "C4H4ON2S", "space_group": "P-1", "property": "band gap", "method": {"name": "HSE06, without phonons or spin–orbit coupling, but for the values that name the coupling", "program": "dft", "known_error": ""}, "notes": ["HSE06's band edges were sought on its k-mesh, at points where the ground state's bands lie at or near their edges, and where its own levels pointed to a narrower gap. So a place that symmetry doesn't fix is usually taken from those bands, and is only rough.", "Coordinates of k are in the reciprocal axes of the conventional cell."], "structure": {"cell": {"a": 4.211, "b": 5.929, "c": 10.444, "alpha": 105.77, "beta": 94.18, "gamma": 92.48}, "sites": [["C", "2i", 0.0635, 0.3559, 0.1992], ["C", "2i", 0.1354, 0.6779, 0.3974], ["C", "2i", 0.2102, 0.4484, 0.3231], ["C", "2i", 0.2173, 0.3011, 0.7947], ["H", "2i", 0.1015, 0.1822, 0.1376], ["H", "2i", 0.1427, 0.0471, 0.6149], ["H", "2i", 0.2631, 0.6014, 0.9494], ["H", "2i", 0.3781, 0.3529, 0.3682], ["O", "2i", 0.2478, 0.781, 0.5121], ["N", "2i", 0.0832, 0.2122, 0.6684], ["N", "2i", 0.1435, 0.5213, 0.8575], ["S", "2i", 0.4551, 0.1468, 0.8708]], "relaxed_in": "r²SCAN+rVV10", "starting_structure": "a measured one from the Crystallography Open Database"}, "values": {"band_gap_eV": 3.99, "gap_type": "indirect", "valence_top_at": "near k = (−0.5, 0.17, 0.3)", "conduction_bottom_at": "zone-boundary point k = (0.5, −0.5, 0)", "least_direct_gap_eV": 4.13, "least_direct_gap_at": "near k = (−0.4, 0.39, 0.14)", "band_gap_with_spin_orbit_eV": 3.99}, "ground_state": {"method": "r²SCAN+rVV10", "program": "dft", "energy_above_hull_meV_per_atom": 139, "band_gap_eV": 3.18, "magnetic_order": "none"}, "notes_on_the_results": {"notes": ["Spin–orbit coupling doesn't change the gap in r²SCAN on this structure, and so is taken not to change HSE06's.", "The remaining notes are on the crystal's structure and ground state.", "Another structure of this formula, a measured one (COD 4506048) in space group P2_1/c, made of separate C₄H₄ON₂S molecules whose atoms are bonded differently, lies 7 meV per atom below the crystal."]}, "run_times": {"this_property": ["HSE06 single point with band energies (24 atoms, 24 k-points, bands at 6 k-points): 16 s on 16 vCPUs (AMD EPYC).", "r²SCAN single point (24 atoms, 40 k-points): 12 s on 4 vCPUs (AMD EPYC).", "r²SCAN single point (24 atoms, 180 k-points): 10 s on 16 vCPUs (AMD EPYC).", "r²SCAN single point with band energies, 3 runs (24 atoms, 40 k-points): from 5 s (bands at 45 k-points) to 9 s (bands at 153 k-points) on 16 vCPUs (AMD EPYC), summing to 22 s.", "r²SCAN+SOC single point with band energies (24 atoms, 40 k-points, with a search for the band edges over many further k-points): 13 s on 16 vCPUs (AMD EPYC).", "Together these used 17 vCPU-minutes.", "Of these, the runs added for a study of the band edges with spin–orbit coupling (methods run: r²SCAN, r²SCAN+SOC) used 13 vCPU-minutes.", "A calculation may also rest on runs that weren't added for it."]}}